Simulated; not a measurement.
{"reaction": "Sn(SiH3)Cl3 → SnCl3 + SiH3", "what": "Loss of SiH3 from trichloro(silyl)tin as a radical, in the gas", "ligands": {"SiH3": "silyl"}, "about": "Each species is calculated as one uncharged molecule in vacuum, in its lowest form found, whatever its form in a real solid, liquid or vapour. Molecules are chosen to fill series, and some have never been made.", "series": ["Loss of SiH3 from M(SiH3)Cl3 as a radical, in the gas", "Loss of X from SnCl3X as a radical, in the gas", "Loss of SiH3 from Sn(SiH3)Z3 as a radical, in the gas"], "method": {"program": "The DFT code, in Gaussian basis sets, with all electrons and scalar relativity (X2C).", "structures": "Shapes, conformers and spins were searched with the learned potential OrbMol-v2. The lowest few of each spin were then relaxed in PBE0-D3(BJ), which also gave the harmonic vibrations. That used x2c-TZVPPall on C and H, and the energies' basis on other atoms.", "energies": "Single points on those structures, each with a search for lower electronic states, in x2c-TZVPPall (quadruple zeta from K on) with added diffuse functions, and with no counterpoise correction. Open shells are unrestricted, and so is a singlet where that lowers it. Each species has the spin that is lowest in ωB97M-V, which is the main method. ωB97M(2) is a double hybrid.", "CCSD(T)": "On restricted Hartree–Fock orbitals, in x2c-TZVPPall, plus MP2's change on going to x2c-QZVPPall with added diffuse functions. Hf to Hg instead have cc-pwCVTZ-PP and cc-pwCVQZ-PP, with core potentials. The valence is correlated, with any shells just under it, and the rest is frozen. It isn't extrapolated to a complete basis.", "thermal_terms": "An ideal gas at 1 bar, of rigid rotors with PBE0-D3(BJ)'s unscaled harmonic vibrations. The entropy of modes under about 100 cm⁻¹ is damped by Grimme's formula. Only one conformer counts, so entropies and free energies of floppy molecules are rough. All the methods share these terms, and the spin–orbit shift.", "charges_and_bond_orders": "Intrinsic charges and spin populations come from the DFT code's own form of intrinsic atomic orbitals, and bond orders are Wiberg–Mayer indices in similar orbitals.", "spin_orbit_coupling": "Its shift is that of self-consistent two-component PBE0, in a triple-zeta basis with spin–orbit core potentials on heavy atoms. A light degenerate radical has its first-order lowering instead, and a free F, Cl or Br atom has its hydride's shift plus that lowering (an atom's from the DFT code's built-in PBE atom)."}, "check_against_measurements": "On 36 measured main-group bond enthalpies (nearly all to H, halogens or alkyls, and none of them to Ga or In), ωB97M-V is off by a mean of 10 kJ/mol (3.1%), and passes the marks that were set beforehand. Its changes between like molecules are 18% off, and 40 of the 40 clear ones have the right sign. The other methods' mean errors are PBE0-D3(BJ) 4.7% on 39, r²SCAN-D4 5.4% on 39, ωB97M(2) 3.3%, CCSD(T) 3.3% on 38. Cases that the two ωB97M functionals were probably fitted to don't count for those.", "check_of_the_search": "Of 139 random reactions that were searched again, with 2.5 times the effort and other random starts, 0 of 263 species and 2 of 32 saddles came out over 4 kJ/mol lower. The largest fall in a barrier was 41 kJ/mol (13%). The reaction enthalpies moved by a mean of 0.1 kJ/mol (0.04%). That leaves out 1 whose repeat hadn't ended.", "products_less_reactants": {"enthalpy_at_298_K_kJ_per_mol": {"ωB97M-V": 270.5, "PBE0-D3(BJ)": 259.9, "r²SCAN-D4": 244.7, "ωB97M(2)": 274.9, "CCSD(T)": 271.1}, "agreement": "The 5 values agree on its sign. They span 30 kJ/mol, or 11% of ωB97M-V's.", "its_parts_kJ_per_mol": {"ωB97M-V electronic energy": 279.3, "spin–orbit shift": 0.0, "PBE0-D3(BJ) zero-point energy": -10.4, "heating to 298 K": 1.7}, "PBE0-D3(BJ)_entropy_at_298_K_J_per_mol_K": 162, "ωB97M-V_Gibbs_energy_at_1_bar_kJ_per_mol": {"298 K": 222, "500 K": 188, "700 K": 154}, "D3(BJ)_dispersion's_part_of_PBE0's_value_kJ_per_mol": 9.3}, "the_broken_bond_in_PBE0-D3(BJ)": {"ligand": "SiH3", "distances_Å": {"Sn–Si": 2.567}, "bond_order": 0.88, "relaxed_force_constant_N_per_m": 136, "ligand's_intrinsic_charge_e": 0.06, "ligand's_Bader_charge_e": 0.2, "electronic_energy_to_part_the_unrelaxed_fragments_kJ_per_mol": 268, "their_relaxation_afterwards_kJ_per_mol": {"the rest": -1, "the ligand": 0}}, "ceilings_on_the_rate": {"method": "A rough ceiling, as no path was searched: the equilibrium constant, times the rate at which the two products would rejoin if every collision of hard spheres 5 Å across did so, and at most kT/h. A barrier to rejoining, a change of spin or the need to line up makes the real rate lower, perhaps by powers of ten. It's the forward rate alone, in the high-pressure limit, so a small molecule at a reactor's pressure can be far slower, and a surface far faster. The rates aren't checked against measurements, and an error of 10 kJ/mol changes one 8-fold at 300 °C. The methods share their entropies, whose error can be tenfold too, and isn't in the spread.", "200 °C": {"log10_of_the_rate_per_s": {"ωB97M-V": -11.4, "PBE0-D3(BJ)": -10.2, "r²SCAN-D4": -8.5, "ωB97M(2)": -11.9, "CCSD(T)": -11.4}, "spread_across_methods_in_powers_of_ten": 3.3, "in_ωB97M-V": {"set_by": "the products' parting", "ΔH_kJ_per_mol": 269, "log10_of_the_prefactor_of_exp(−ΔH/RT)_per_s": 18.3}}, "300 °C": {"log10_of_the_rate_per_s": {"ωB97M-V": -6.2, "PBE0-D3(BJ)": -5.2, "r²SCAN-D4": -3.8, "ωB97M(2)": -6.6, "CCSD(T)": -6.2}, "spread_across_methods_in_powers_of_ten": 2.8, "in_ωB97M-V": {"set_by": "the products' parting", "ΔH_kJ_per_mol": 267, "log10_of_the_prefactor_of_exp(−ΔH/RT)_per_s": 18.2}}, "400 °C": {"log10_of_the_rate_per_s": {"ωB97M-V": -2.5, "PBE0-D3(BJ)": -1.7, "r²SCAN-D4": -0.5, "ωB97M(2)": -2.8, "CCSD(T)": -2.6}, "spread_across_methods_in_powers_of_ten": 2.3, "in_ωB97M-V": {"set_by": "the products' parting", "ΔH_kJ_per_mol": 266, "log10_of_the_prefactor_of_exp(−ΔH/RT)_per_s": 18.1}}}, "species": [{"species": "Sn(SiH3)Cl3", "name": "trichloro(silyl)tin", "formula": "H3Cl3SiSn", "spin": "singlet", "starts_relaxed": {"by the learned potential": 16, "by DFT, until clearly higher": 4}, "in_PBE0-D3(BJ)": {"bonds_to_the_centre": [{"ligand": "SiH3", "count": 1, "distances_Å": {"Sn–Si": 2.567}, "bond_order": 0.88, "relaxed_force_constant_N_per_m": 136, "ligand's_intrinsic_charge_e": 0.06}, {"ligand": "Cl", "count": 3, "distances_Å": {"Sn–Cl": 2.318}, "bond_order": 0.83, "relaxed_force_constant_N_per_m": 223, "ligand's_intrinsic_charge_e": -0.37}], "angles_degrees": {"Cl–Sn–Cl": [106], "Cl–Sn–Si": [113]}, "centre's_charge_e": {"intrinsic": 1.04, "Bader": 1.49}, "dipole_moment_D": 3.95, "highest_filled_level_eV": -8.69, "orbital_gap_eV": 6.48, "zero_point_energy_kJ_per_mol": 74.1, "entropy_at_298_K_J_per_mol_K": 403, "strongest_harmonic_infrared_bands_[cm⁻¹,km/mol]": [[378, 174], [826, 325], [927, 71], [2236, 33], [2264, 76]], "atoms_Å": "Sn 0.000 0.000 0.000; Si -0.374 -2.125 -1.390; H -1.552 -2.816 -0.821; H -0.612 -1.689 -2.784; H 0.855 -2.941 -1.270; Cl -1.816 1.441 -0.038; Cl 0.410 -0.433 2.240; Cl 1.808 1.247 -0.742"}}, {"species": "SnCl3", "name": "tin trichloride", "formula": "Cl3Sn", "spin": "doublet", "⟨S²⟩_in_ωB97M-V": 0.755, "starts_relaxed": {"by the learned potential": 16, "by DFT, until clearly higher": 3}, "in_PBE0-D3(BJ)": {"bonds_to_the_centre": [{"ligand": "Cl", "count": 3, "distances_Å": {"Sn–Cl": 2.331}, "bond_order": 0.89, "relaxed_force_constant_N_per_m": 207, "ligand's_intrinsic_charge_e": -0.33}], "angles_degrees": {"Cl–Sn–Cl": [108]}, "centre's_charge_e": {"intrinsic": 1.0, "Bader": 1.58}, "centre's_intrinsic_spin_population": 0.59, "dipole_moment_D": 1.97, "highest_filled_level_eV": -7.72, "orbital_gap_eV": 2.65, "zero_point_energy_kJ_per_mol": 8.3, "entropy_at_298_K_J_per_mol_K": 348, "strongest_harmonic_infrared_bands_[cm⁻¹,km/mol]": [[118, 6], [345, 10], [366, 146]], "atoms_Å": "Sn 0.000 0.000 0.000; Cl -1.473 1.237 1.317; Cl 0.089 1.012 -2.099; Cl 2.119 0.175 0.958"}}, {"species": "SiH3", "name": "silyl radical", "formula": "H3Si", "smiles": "[SiH3]", "spin": "doublet", "⟨S²⟩_in_ωB97M-V": 0.751}], "run_times": ["search over shapes, conformers and spins, with the learned potential OrbMol-v2, 3 runs (4 to 8 atoms): 11 to 30 s each on 4 vCPUs (AMD EPYC).", "PBE0-D3(BJ) relaxations and vibrations, in the DFT code, 3 runs (4 to 8 atoms): 9 to 443 s each on 4 vCPUs (AMD EPYC).", "single points in four functionals, with PBE0's charges and bond orders, in the DFT code, 3 runs (4 to 8 atoms): 11 to 95 s each on 4 vCPUs (AMD EPYC).", "PBE0 single points without and with spin–orbit coupling, in the DFT code, 3 runs (4 to 8 atoms): 4 to 43 s each on 4 vCPUs (AMD EPYC).", "CCSD(T) in a triple-zeta basis, and MP2 in a quadruple-zeta one, in the DFT code (8 atoms): 49 s on 16 vCPUs (AMD EPYC).", "CCSD(T) in a triple-zeta basis, and MP2 in a quadruple-zeta one, in the DFT code (4 atoms): 57 s on 8 vCPUs (AMD EPYC).", "CCSD(T) in a triple-zeta basis, and MP2 in a quadruple-zeta one, in the DFT code (4 atoms): 4 s on 4 vCPUs (AMD EPYC).", "PBE0-D3(BJ) single points of the two unrelaxed fragments, in the DFT code (4 atoms): 10 s on 4 vCPUs (AMD EPYC)."]}